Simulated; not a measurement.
{"formula": "SnB2O3F2", "space_group": "P31m", "property": "Seebeck coefficient against doping and temperature", "of": {"carriers": "holes"}, "method": {"name": "Boltzmann equation at a constant relaxation time, on r²SCAN's bands with spin–orbit coupling", "program": "The DFT code and BoltzTraP2 26.3.1"}, "notes": ["BoltzTraP2 interpolated the bands from 127 k-points that symmetry leaves distinct, and misses further points near the edges by about 1 meV.", "Each mass is that of one parabolic band with as many holes and the same conductivity or Seebeck coefficient.", "The values without an axis are for grains of all orientations side by side.", "While one sign of carrier conducts, the coefficient depends on how the relaxation time changes with energy, and not on its length. The second set of values has scattering in proportion to the density of states, which in doped crystals missed measurements by more, nearly always falling short, and sometimes had the wrong sign.", "Doping only moves the Fermi level in the static crystal's bands, which is crude at 10²¹ per cm³. Phonon drag and polarons are left out, and whether the crystal can be so doped or so heated isn't calculated.", "The remaining notes are on the crystal's structure and ground state.", "The gap in r²SCAN is typically 20 to 30% too narrow, by our tests."], "caution": "Some of these results are doubtful; see the notes after them.", "structure": {"cell": {"a": 4.509, "c": 4.78}, "sites": [["Sn", "1a", 0, 0, 0], ["B", "2b", "1/3", "2/3", 0.3987], ["O", "3c", 0.3941, 0, 0.2948], ["F", "2b", "1/3", "2/3", 0.6945]], "relaxed_in": "r²SCAN", "starting_structure": "a calculated one from the Open Quantum Materials Database"}, "values": {"net_doping_per_cm3": [1e+18, 1e+19, 1e+20, 1e+21], "seebeck_coefficient_microvolt_per_K": {"300 K": [631, 434, 242, 99], "600 K": [743, 545, 349, 174], "900 K": [801, 603, 406, 217]}, "seebeck_coefficient_with_scattering_by_density_of_states_microvolt_per_K": {"300 K": [566, 369, 180, 36], "600 K": [662, 464, 269, 96], "900 K": [726, 528, 332, 150]}, "seebeck_coefficient_by_axis_microvolt_per_K": {"a": {"300 K": [630, 432, 241, 98], "600 K": [743, 545, 349, 175], "900 K": [804, 605, 408, 220]}, "c": {"300 K": [632, 435, 244, 100], "600 K": [743, 545, 349, 173], "900 K": [800, 601, 404, 214]}}, "conductivity_over_relaxation_time_1e18_per_ohm_m_s": {"300 K": [0.016, 0.16, 1.6, 14], "600 K": [0.014, 0.13, 1.3, 12], "900 K": [0.011, 0.11, 1.1, 10]}, "conductivity_over_relaxation_time_by_axis_1e18_per_ohm_m_s": {"a": {"300 K": [0.011, 0.11, 1.0, 8.9], "600 K": [0.0088, 0.088, 0.87, 7.9], "900 K": [0.0074, 0.074, 0.74, 6.9]}, "c": {"300 K": [0.027, 0.27, 2.7, 23], "600 K": [0.023, 0.23, 2.3, 21], "900 K": [0.019, 0.19, 1.9, 18]}}, "fermi_level_below_the_valence_band_top_eV": {"300 K": [-0.12, -0.06, 0.0, 0.11], "600 K": [-0.31, -0.19, -0.07, 0.07], "900 K": [-0.53, -0.35, -0.17, 0.02]}, "conductivity_mass_in_electron_masses": {"300 K": [1.7, 1.8, 1.8, 2.1], "600 K": [2.1, 2.1, 2.1, 2.3], "900 K": [2.5, 2.5, 2.5, 2.7]}, "seebeck_mass_in_electron_masses": {"300 K": [2.9, 2.9, 3.0, 3.6], "600 K": [3.5, 3.5, 3.5, 3.8], "900 K": [3.6, 3.6, 3.6, 3.7]}, "highest_power_factor_over_relaxation_time_1e10_W_per_m_K2_s": {"300 K": 13, "600 K": 36, "900 K": 49}, "doping_at_that_power_factor_per_cm3": {"300 K": 1e+21, "600 K": 1e+21, "900 K": 1e+21}, "seebeck_coefficient_at_that_power_factor_microvolt_per_K": {"300 K": 99, "600 K": 174, "900 K": 217}, "with_a_coefficient_of_at_least_100_microvolt_per_K": {"highest_power_factor_over_relaxation_time_1e10_W_per_m_K2_s": {"300 K": 13}, "doping_at_that_power_factor_per_cm3": {"300 K": 1e+21}, "seebeck_coefficient_at_that_power_factor_microvolt_per_K": {"300 K": 100}}, "gap_of_these_bands_eV": 4.93}, "ground_state": {"method": "r²SCAN", "program": "dft", "energy_above_hull_meV_per_atom": 0, "magnetic_order": "none"}, "notes_on_the_results": {"notes": ["The bands have a gap of 4.93 eV, against a gap of 4.98 eV without spin–orbit coupling.", "Within 0.3 eV of their top, the valence bands have maxima at a point near k = (0.67, −0.33, 0.14) (2 valleys) and at A (one valley, 0.11 eV lower). Here k is in the reciprocal axes of the conventional cell. Valleys with a barrier of under 15 meV between them count as one.", "The highest power factor is sought among the dopings of 10¹⁷ to 10²¹ per cm³ that give the coefficient the carriers' own sign, and leave the Fermi level within 0.5 eV of the gap. At 300, 600 and 900 K it is still rising at one of those limits. At 300 K its coefficient is under 100 μV/K in size, so the carriers' own conduction of heat would leave a poor thermoelectric."], "on_the_method": {"known_error": "In our only tests with gaps over 1 eV in r²SCAN, on three oxides and TiCoSb, whose gaps reach 2.2 eV, it fell short of all 14 measured coefficients, typically by a third."}}, "run_times": {"this_property": ["r²SCAN+SOC single point with band energies, 2 runs (8 atoms, 5×5×5 k-mesh): 11 s (bands at 65 k-points) and 11 s (bands at 102 k-points) on 16 vCPUs (AMD EPYC).", "BoltzTraP2, band interpolation and Boltzmann transport (8 atoms, 6 bands, 127 irreducible k-points): 5 s on 4 vCPUs (Intel Xeon).", "BoltzTraP2, band interpolation and search for valleys (8 atoms, 6 bands, 127 irreducible k-points): 2 s on 4 vCPUs (Intel Xeon).", "Together these used 6.3 vCPU-minutes."]}}